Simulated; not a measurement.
{"material": "amorphous Tm₀.₉Nb₀.₁O₁.₆ on Ge", "family": "amorphous insulators on silicon, germanium and other cubic channels", "design": {"channel": "Ge", "host": "Tm", "guest": "Nb", "share": 0.1, "nitrogen": 0}, "what": "one cell of amorphous Tm₀.₉Nb₀.₁O₁.₆", "formula": "Nb4Tm34O61", "method": "Quenched from the melt with the learned potential PET-MAD, which also gave the vibrations, and relaxed with its cell in r²SCAN (our DFT code). The gap with vibrations is from one snapshot, so its difference from the gap at rest is noisy. A gap is at Γ. It passes over one filled level for every 20 anions, and up to as many empty ones that are spread over fewer than ten atoms. The optical permittivity is from r²SCAN in VASP.", "check_against_measurements": {"summary": "This method failed its check, against internal photoemission from one group on 12 channels and photoemission from seven groups on silicon. Between channels, a change in the insulator's conduction edge over the channel's valence edge was 0.68 eV off (root mean square), where 0.5 was allowed and predicting no change gives 0.70. A change of insulator was 0.69 eV off for electrons, against 0.64, and 0.87 for holes, against 0.92. Without silica, both were about twice as far off as predicting no change. Against internal photoemission, the conduction edges of insulators other than silica lay 0.5 eV too low on silicon, on average, and 0.5 eV too high on germanium. Barriers for holes were 0.7 eV too high on average, and Al₂O₃'s and HfO₂'s on silicon 0.9 to 2.3 eV too high. Nine of the alloy channels weren't compared, SiGe among them. The channel's gap, which the barrier for electrons subtracts, is unchecked, as are the density, the permittivity and the bonds.", "properties": {}}, "known_limit": "Where our DFT code holds a lanthanide's 4f shell in the core, it uses pslibrary's PAW files with an added f projector. That projector was set by agreement with VASP, so a repeat in VASP isn't wholly independent.", "caveats": ["The learned potential treated Tm as Lu. DFT has Tm with its 4f shell in the core, so the edges leave out any 4f levels.", "By our own rule, a cell is partly crystallised if its cations' strongest Bragg peak is over half a perfect crystal's. Glassy ones have 0.15 to 0.4 of it, and some lie between.", "The hybrid's gaps of these glasses can miss those of real films by about 2 eV either way. Silica's is 9.9 eV against a measured 8.9 (Afanas'ev and Stesmans, 2000)."], "quench_ps": 14.7, "partly_crystallised": false, "density_g_cm3": 8.469, "optical_permittivity_zz": 3.884, "gap_ev": {"r2scan": 3.981, "hse06": 5.075, "dielectric_dependent_pbe0": 5.92, "dielectric_dependent_pbe0_with_vibrations": 5.727}, "cations": {"Nb": {"anions_around": 5.5, "median_bond_angstrom": 1.96}, "Tm": {"anions_around": 6.176, "median_bond_angstrom": 2.229}}, "largest_force_left_ev_angstrom": 0.035, "structure_from_learned_potential": {"lattice_angstrom": [[11.134, 0.0, 0.0], [0.0, 11.134, 0.0], [0.0, 0.0, 11.134]], "sites_fractional": [["Nb", 0.865, 0.537, 0.4811], ["O", 0.1011, 0.1727, 0.7811], ["O", 0.7595, 0.1697, 0.2851], ["Tm", 0.7143, 0.7257, 0.7884], ["Tm", 0.7592, 0.3351, 0.7081], ["Tm", 0.6917, 0.0813, 0.6233], ["Tm", 0.5269, 0.5579, 0.5865], ["Tm", 0.9039, 0.1323, 0.4066], ["O", 0.8955, 0.3973, 0.8171], ["O", 0.7964, 0.1452, 0.7686], ["O", 0.5755, 0.2542, 0.7243], ["Tm", 0.7872, 0.2162, 0.1007], ["O", 0.5728, 0.3506, 0.2395], ["O", 0.3881, 0.528, 0.9469], ["O", 0.8721, 0.585, 0.1366], ["Tm", 0.0101, 0.5478, 0.7895], ["Tm", 0.5092, 0.215, 0.1128], ["O", 0.5299, 0.8624, 0.1066], ["Tm", 0.779, 0.4898, 0.9763], ["Tm", 0.3548, 0.9509, 0.1362], ["O", 0.1456, 0.5156, 0.1768], ["O", 0.657, 0.3238, 0.9955], ["O", 0.0253, 0.2463, 0.2658], ["O", 0.6587, 0.511, 0.797], ["Tm", 0.6719, 0.3124, 0.3978], ["Tm", 0.1992, 0.2491, 0.349], ["O", 0.9335, 0.1183, 0.0155], ["O", 0.4169, 0.4235, 0.7031], ["Tm", 0.722, 0.8203, 0.4956], ["Tm", 0.0193, 0.2906, 0.9206], ["Nb", 0.1674, 0.1475, 0.629], ["O", 0.3214, 0.3365, 0.2347], ["Tm", 0.7132, 0.6204, 0.2436], ["O", 0.0301, 0.9241, 0.8133], ["Tm", 0.2825, 0.1401, 0.9125], ["Tm", 0.6533, 0.9605, 0.2248], ["O", 0.9049, 0.3616, 0.0601], ["Tm", 0.5201, 0.3993, 0.8779], ["O", 0.3933, 0.2888, 0.9753], ["O", 0.3885, 0.6733, 0.6846], ["Tm", 0.2586, 0.4085, 0.0579], ["O", 0.5654, 0.887, 0.3863], ["O", 0.0618, 0.7835, 0.0704], ["O", 0.0193, 0.4879, 0.4145], ["O", 0.1343, 0.6998, 0.7814], ["Tm", 0.1454, 0.9196, 0.3982], ["Tm", 0.4278, 0.7411, 0.3795], ["O", 0.3253, 0.1873, 0.7206], ["O", 0.2396, 0.0719, 0.2959], ["O", 0.3063, 0.7772, 0.0332], ["O", 0.6637, 0.0779, 0.0649], ["O", 0.8666, 0.6449, 0.8889], ["Tm", 0.4372, 0.4687, 0.3112], ["O", 0.5732, 0.6081, 0.389], ["O", 0.4312, 0.0607, 0.9948], ["Tm", 0.1687, 0.8433, 0.9148], ["Tm", 0.1571, 0.582, 0.5099], ["O", 0.9436, 0.6082, 0.6171], ["O", 0.1549, 0.4793, 0.6626], ["O", 0.8228, 0.6794, 0.4122], ["O", 0.5335, 0.7751, 0.86], ["O", 0.1989, 0.0029, 0.0279], ["O", 0.6414, 0.591, 0.0667], ["O", 0.6033, 0.7328, 0.6189], ["O", 0.322, 0.9111, 0.7925], ["O", 0.3112, 0.1908, 0.5047], ["Tm", 0.2045, 0.695, 0.1681], ["O", 0.2785, 0.8315, 0.2883], ["Tm", 0.879, 0.0109, 0.866], ["Nb", 0.4379, 0.8398, 0.6992], ["O", 0.1317, 0.9915, 0.5858], ["Tm", 0.0173, 0.8135, 0.6595], ["O", 0.4953, 0.3802, 0.4883], ["Tm", 0.4281, 0.0386, 0.4194], ["O", 0.3806, 0.8819, 0.5366], ["O", 0.5454, 0.1553, 0.513], ["O", 0.3392, 0.5792, 0.4528], ["Tm", 0.8767, 0.7584, 0.0554], ["O", 0.7874, 0.9963, 0.4823], ["O", 0.1371, 0.4522, 0.907], ["Tm", 0.4781, 0.6835, 0.0307], ["O", 0.7906, 0.2385, 0.5385], ["O", 0.7635, 0.872, 0.9261], ["O", 0.0021, 0.9953, 0.306], ["O", 0.8019, 0.448, 0.3332], ["Tm", 0.075, 0.0899, 0.1478], ["O", 0.0736, 0.2199, 0.5132], ["O", 0.0998, 0.7617, 0.4912], ["Nb", 0.4441, 0.2707, 0.6163], ["O", 0.1626, 0.239, 0.038], ["O", 0.7278, 0.4699, 0.5614], ["Tm", 0.5799, 0.9543, 0.9343], ["O", 0.4814, 0.0709, 0.2428], ["O", 0.3965, 0.6265, 0.2071], ["Tm", 0.9759, 0.4423, 0.2204], ["O", 0.8261, 0.8345, 0.6683], ["O", 0.7627, 0.8047, 0.2064], ["Tm", 0.2782, 0.5513, 0.7856], ["O", 0.5658, 0.9631, 0.7216]]}, "structure_after_r2scan": {"lattice_angstrom": [[11.275, -0.048, 0.144], [-0.048, 11.229, -0.161], [0.144, -0.161, 10.986]], "sites_fractional": [["Nb", 0.864, 0.5377, 0.4826], ["O", 0.0991, 0.1684, 0.7733], ["O", 0.7586, 0.1734, 0.2832], ["Tm", 0.7236, 0.7324, 0.793], ["Tm", 0.7587, 0.3341, 0.713], ["Tm", 0.6861, 0.0857, 0.6236], ["Tm", 0.5495, 0.5537, 0.6041], ["Tm", 0.9004, 0.138, 0.4021], ["O", 0.8978, 0.4005, 0.8158], ["O", 0.7941, 0.1476, 0.7679], ["O", 0.5742, 0.2593, 0.7206], ["Tm", 0.7792, 0.2195, 0.0936], ["O", 0.5783, 0.3535, 0.2365], ["O", 0.3848, 0.5284, 0.9481], ["O", 0.8713, 0.5875, 0.1386], ["Tm", 0.0136, 0.5482, 0.7899], ["Tm", 0.4948, 0.216, 0.1223], ["O", 0.5275, 0.8663, 0.1083], ["Tm", 0.7822, 0.4922, 0.9771], ["Tm", 0.3491, 0.952, 0.1402], ["O", 0.1502, 0.511, 0.1829], ["O", 0.6645, 0.329, 0.9802], ["O", 0.0253, 0.2493, 0.2614], ["O", 0.6554, 0.516, 0.7893], ["Tm", 0.672, 0.3158, 0.3974], ["Tm", 0.1992, 0.2483, 0.3403], ["O", 0.9276, 0.1197, 0.0059], ["O", 0.4171, 0.4219, 0.7061], ["Tm", 0.7237, 0.8245, 0.4907], ["Tm", 0.0176, 0.2882, 0.9142], ["Nb", 0.169, 0.1457, 0.6205], ["O", 0.3323, 0.3283, 0.2245], ["Tm", 0.71, 0.6171, 0.2481], ["O", 0.0371, 0.9191, 0.8189], ["Tm", 0.2859, 0.1329, 0.9082], ["Tm", 0.649, 0.9638, 0.2289], ["O", 0.9025, 0.363, 0.0576], ["Tm", 0.5205, 0.4008, 0.8802], ["O", 0.3947, 0.2861, 0.9708], ["O", 0.4015, 0.6678, 0.6844], ["Tm", 0.2575, 0.4057, 0.0516], ["O", 0.5644, 0.8885, 0.392], ["O", 0.0664, 0.7791, 0.0842], ["O", 0.0139, 0.4824, 0.4156], ["O", 0.1406, 0.6983, 0.7732], ["Tm", 0.1296, 0.9221, 0.3846], ["Tm", 0.4248, 0.7376, 0.3924], ["O", 0.3256, 0.1803, 0.714], ["O", 0.2254, 0.0712, 0.2819], ["O", 0.3068, 0.7745, 0.0399], ["O", 0.6528, 0.0839, 0.0705], ["O", 0.8698, 0.6497, 0.892], ["Tm", 0.4364, 0.4691, 0.3129], ["O", 0.5692, 0.6064, 0.3982], ["O", 0.4281, 0.0616, 0.0004], ["Tm", 0.1705, 0.8366, 0.9206], ["Tm", 0.1478, 0.5821, 0.5083], ["O", 0.9458, 0.6133, 0.6187], ["O", 0.1556, 0.4767, 0.6591], ["O", 0.8232, 0.6776, 0.4151], ["O", 0.5411, 0.775, 0.8631], ["O", 0.1989, 0.0009, 0.0257], ["O", 0.6398, 0.5901, 0.0682], ["O", 0.6183, 0.7335, 0.6239], ["O", 0.3299, 0.905, 0.8049], ["O", 0.3094, 0.1962, 0.4964], ["Tm", 0.2119, 0.6908, 0.1805], ["O", 0.2852, 0.8378, 0.2993], ["Tm", 0.878, 0.0043, 0.8502], ["Nb", 0.4469, 0.8351, 0.7079], ["O", 0.139, 0.988, 0.5759], ["Tm", 0.0224, 0.812, 0.658], ["O", 0.4969, 0.382, 0.4878], ["Tm", 0.4229, 0.0306, 0.4291], ["O", 0.3902, 0.875, 0.5499], ["O", 0.5408, 0.153, 0.5138], ["O", 0.3209, 0.5778, 0.4381], ["Tm", 0.8805, 0.7617, 0.0654], ["O", 0.7853, 0.0003, 0.4787], ["O", 0.1367, 0.4526, 0.9054], ["Tm", 0.4805, 0.6857, 0.0336], ["O", 0.7862, 0.2402, 0.5375], ["O", 0.7654, 0.876, 0.9359], ["O", 0.9894, 0.9975, 0.2935], ["O", 0.8014, 0.4502, 0.3315], ["Tm", 0.0675, 0.0916, 0.1374], ["O", 0.0727, 0.2116, 0.5067], ["O", 0.0937, 0.7619, 0.4768], ["Nb", 0.4428, 0.2713, 0.614], ["O", 0.1605, 0.2378, 0.0281], ["O", 0.7307, 0.4663, 0.5624], ["Tm", 0.5792, 0.9578, 0.9397], ["O", 0.4748, 0.0703, 0.252], ["O", 0.4016, 0.6288, 0.211], ["Tm", 0.9755, 0.4426, 0.2183], ["O", 0.8342, 0.8518, 0.6769], ["O", 0.7553, 0.8034, 0.2178], ["Tm", 0.2814, 0.5488, 0.781], ["O", 0.5698, 0.9631, 0.7269]]}, "run_times": ["r²SCAN and HSE06 on the channel's crystal in our DFT code (8 atoms): 44 s on 16 vCPUs (Intel Xeon).", "melt, quench and vibrations of the glass with PET-MAD, 6 runs (99 atoms): 1,556 to 1,687 s each on 4 vCPUs (AMD EPYC).", "r²SCAN relaxation of the glass in our DFT code, 6 runs (99 atoms): 271 to 730 s each on 16 vCPUs (AMD EPYC, Intel Xeon).", "levels of the glass in our DFT code, once with HSE06 and twice with dielectric-dependent PBE0, 6 runs (99 atoms): 265 to 635 s each on 16 vCPUs (AMD EPYC, Intel Xeon).", "melt and quench of the insulator on the channel with PET-MAD, 10 runs (224 atoms): 965 to 1,758 s each on 16 vCPUs (AMD EPYC).", "r²SCAN relaxation of the stack in our DFT code, 10 runs (224 atoms): 332 to 953 s each on 16 vCPUs (AMD EPYC, Intel Xeon)."]}